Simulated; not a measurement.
{"formula": "Zn2Si2AsP3", "space_group": "C2", "property": "surface energy and band edges", "of": {"face": "(1 1 -1)", "terminations": ["ZnP, with SiP at 0.12 Å beneath it as cut", "ZnSiAsP, with SiP at 1.86 Å beneath it as cut"]}, "method": {"name": "r²SCAN on a slab, with HSE06 for the band edges that are marked so", "program": "dft", "known_error": "In our tests on ten faces, ionisation energies were on average 0.4 eV off in HSE06 and 0.8 in r²SCAN, and up to 1.1 and 1.7 too low (MgO), and seven faces' affinities 0.3 and 0.4 eV off on average, and up to 0.9 and 1.2; the surface energy is untested."}, "notes": ["The band edges are the crystal's own, and leave out the face's states in the gap, which either side may hold.", "The cut breaks 4.9 Zn–P (2.36 to 2.37 Å), 2.5 Si–As (2.35 Å) and 2.5 Si–P (2.26 Å) bonds per nm², for the two new faces together.", "The slab's two sides differ, so its energy and stress are their means, and any pair of numbers is in the order of the terminations.", "The slab is bare and stoichiometric. A learned potential (PET-OMat) chose its cut and starting positions, from which r²SCAN relaxed it, with its middle held. A reconstruction may have been missed.", "The remaining notes are on the crystal's structure and ground state.", "The gap in r²SCAN is typically 20 to 30% too narrow, by our tests."], "structure": {"cell": {"a": 11.868, "b": 5.424, "c": 5.442, "beta": 116.99}, "sites": [["Zn", "4c", 0.1287, 0, 0.8703], ["Si", "4c", 0.1268, 0.5136, 0.3822], ["As", "2a", 0, 0.2696, 0], ["P", "2b", 0, 0.7427, 0.5], ["P", "4c", 0.2499, 0.7595, 0.268]], "relaxed_in": "r²SCAN", "starting_structure": "a calculated one from the Materials Project", "slab": {"atoms": 40, "thickness_A": 19.2, "surface_cell": {"a": 6.52, "b": 6.55, "gamma": 108.0}}}, "values": {"mean_surface_energy_J_per_m2": 0.92, "ionisation_energy_eV": [5.48, 5.51], "electron_affinity_eV": [3.99, 4.02], "ionisation_energy_hse06_eV": [5.72, 5.77], "electron_affinity_hse06_eV": [3.83, 3.88], "empty_surface_states_below_conduction_bottom_eV": 0.66, "mean_tensile_surface_stress_averaged_over_directions_N_per_m": 0.8, "outer_atoms_move_out_from_slab_middle_A": [{"Zn": -0.4, "P": 0.28}, {"P": 0.09, "Si": -0.46, "Zn": -0.41, "As": 0.4}]}, "ground_state": {"method": "r²SCAN", "program": "dft", "energy_above_hull_meV_per_atom": 4, "magnetic_order": "none"}, "notes_on_the_results": {"notes": ["Another cut of this face gives 0.91 J/m², as the mean of its two sides."]}, "run_times": {"this_property": ["The learned potential PET-OMat, first guess at the structure, which DFT may not use (8 atoms): 11 s on 4 vCPUs (AMD EPYC).", "The learned potential PET-OMat, screening and relaxations of candidate slabs, 3 runs (at most 128 atoms): from 43 s (1 face) to 4.5 min (15 faces) on 16 vCPUs, summing to 6.0 min.", "r²SCAN single point, 22 runs: from 13 s (48 atoms, 6 k-points, cell with vacuum) to 2.2 min (32 atoms, 100 k-points, cell with vacuum) on 16 vCPUs (AMD EPYC), summing to 17 min.", "r²SCAN single point, 8 runs: from 14 s (8 atoms, 80 k-points) to 32 s (24 atoms, 16 k-points, cell with vacuum) on 4 vCPUs, summing to 2.9 min.", "r²SCAN relaxation in a fixed cell, 2 runs (24 atoms, 9 k-points, cell with vacuum): 44 s (5 steps) and 55 s (4 steps) on 4 vCPUs (Intel Xeon).", "r²SCAN relaxation in a fixed cell, 8 runs (cell with vacuum): from 28 s (40 atoms, 9 k-points, 5 steps) to 89 s (64 atoms, 15 k-points, 5 steps) on 16 vCPUs (AMD EPYC), summing to 6.6 min.", "r²SCAN single point with band energies, 5 runs (cell with vacuum): from 48 s (40 atoms, 16 k-points, bands at 20 k-points) to 2.4 min (64 atoms, 18 k-points, bands at 22 k-points) on 16 vCPUs (AMD EPYC), summing to 8.2 min.", "r²SCAN single point with band energies, 2 runs (8 atoms, bands at 1 k-point): 8 s (48 k-points) and 13 s (5×5×5 k-mesh) on 4 vCPUs (AMD EPYC).", "HSE06 single point with band energies (8 atoms, 5×5×5 k-mesh, bands at 3 k-points): 33 s on 16 vCPUs (AMD EPYC).", "HSE06 single point, 5 runs (cell with vacuum): from 1.8 min (24 atoms, 4 k-points) to 30 min (48 atoms, 6 k-points) on 16 vCPUs (AMD EPYC), summing to 78 min.", "Together these used 32 vCPU-hours.", "These runs were for 6 cuts of its faces together."]}}